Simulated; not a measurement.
{"material": "IrSi on AlGaN₂(10-10)", "family": "contacts to nitride semiconductors", "design": {"semiconductor": "AlGaN2", "face": "(10-10)", "contact": "IrSi"}, "name": "IrSi on AlGaN₂(10-10)", "semiconductor": "AlGaN2", "semiconductor_face": "(10-10)", "contact": "IrSi", "contact_structure": "MnP type", "contact_space_group": "Pnma", "spin": "none, so any magnetic order is left out", "terminating_element": null, "segregated_element": null, "method": "Periodic cells of alternating semiconductor and contact, each with two interfaces and its own orientation of the contact, which takes the strain. The learned potential PET-MAD chose each cell's endings and arrangement. Our DFT code then relaxed all but the semiconductor's middle in r²SCAN (PAW, 480 eV). A barrier joins r²SCAN's Fermi level to the bulk's HSE06 band edges through the electrostatic potential in that middle, with spin–orbit coupling in the valence edge. It is the named face's, and the interface energy is the mean of that face's and the opposite one's. The interface energy is against the bulk semiconductor and the strained contact, whose strain energy is the learned potential's, at the chemical potentials given, which are in the middle of any range that is left free, and against the pure element for any added atoms. That with no reservoir has each cell at the potentials that favour it least, of those that the two crystals allow with the difference between the two mixed elements held as given. A relaxation has settled once its forces are under 0.12 eV/Å and the next step promises under 0.03 eV, or once they are under 0.35 eV/Å and two steps have gained under 0.03 eV.", "check_against_measurements": {"summary": "This method failed its comparison with measurements on such contacts. Against published electron barriers of 13 contacts on GaN and AlN, it was 1.16 eV off (root mean square), though studies of n-type and p-type layers differ by more than that among themselves. Within one study, the difference between two contacts was 1.00 eV off, which is worse than the 0.42 eV of predicting none. AlGaN₂, BN, most compounds and interface energies are unchecked. That comparison came before the search was made to favour stoichiometric faces, and a rerun of most of its cases was still worse than predicting none. The calculated gaps of GaN and AlN are 3.15 and 5.61 eV, against a measured 3.43 (Liu et al., MRS Proceedings) and 6.02 (Physical Review B 82, 075208, 2010). So these values are this method's, and aren't known to be a real contact's.", "properties": {}}, "notes": ["with one cell, the barrier is that of the arrangement found, and another search could give a different one", "this face is nonpolar, but the ordered crystal's two sides differ, so the barrier is one side's, and is rough, as the potential's slope in the semiconductor's middle is followed in a straight line to the face", "every interface is clean and at 0 K; the search lets the outer 3 to 4 Å of each crystal mix, which for a reactive metal can take up most or all of the contact, as that may be only 11 Å thick", "the search is short and can miss the lowest arrangement, and the barriers have no image lowering or band bending", "the k-mesh is shifted to leave out the zone's centre, so states at a band's very edge aren't sampled; a negative barrier means that the Fermi level lies in the band, and its size is rough", "VASP supplied the band edges' small steps from the k-mesh to the true extrema, and the spin–orbit shift", "the two mixed elements' chemical potentials differ as the energies of formation of AlN and GaN do, or as nearly as the contact allows", "in choosing the cells, any more or less N than a stoichiometric face has was priced at whichever end of the semiconductor's range of chemical potentials favours it least", "AlGaN₂ is an ordered crystal, which stands for the alloy with equal parts"], "caution": "Some of these results are doubtful; see the notes after them.", "electron_barrier_eV": 1.6, "hole_barrier_eV": 2.58, "hse06_band_gap_eV": 4.18, "interface_energy_J_per_m2": 1.79, "interface_energy_with_no_reservoir_J_per_m2": 2.42, "values_are": "means over the cells", "cells_without_a_result": 0, "barrier_standard_error_eV": 0.27, "barrier_standard_error_is": "from the 0.27 eV by which such a contact's cells usually scatter", "chemical_potentials_against_the_elements_eV": {"Al": -2.6, "Ga": -0.65, "N": -0.65, "Ir": -0.73, "Si": -0.73}, "cells": [{"contact_face": "(100)", "contact_strains_percent": [4.4, 0.4], "area_angstrom2": 64.1, "formula": "Al36Ga36Ir30N73Si36", "electron_barrier_eV": 1.6, "hole_barrier_eV": 2.58, "interface_energy_J_per_m2": 1.79, "rough_electron_barrier_at_the_opposite_face_eV": 1.06, "k_mesh": [4, 4, 1], "largest_force_eV_per_angstrom": 0.11, "relaxation_settled": true, "thickest_mixed_layer_angstrom": 0.0, "contact_atoms": 66, "contact_atoms_over_3.6_angstrom_from_the_semiconductors": 44, "structure_from_the_learned_potential": {"lattice_angstrom": [[6.291, 0.0, 0.0], [0.0, 10.195, 0.0], [0.957, -4.691, 40.053]], "species": ["Si", "Si", "Si", "Ir", "Ir", "Ir", "Ir", "Ir", "Ir", "Si", "Si", "Si", "Si", "Si", "Si", "N", "N", "N", "Al", "Al", "N", "Al", "N", "Al", "N", "Ga", "Ga", "Ga", "N", "Ga", "N", "N", "N", "Al", "N", "N", "N", "Al", "Al", "Al", "N", "N", "N", "Ga", "Ga", "Ga", "Ga", "N", "Al", "N", "Al", "N", "Al", "N", "Al", "N", "Ga", "N", "Ga", "N", "Ga", "N", "Ga", "N", "Al", "N", "Al", "N", "Al", "N", "Al", "N", "Ga", "N", "Ga", "N", "Ga", "N", "Ga", "N", "Al", "N", "Al", "N", "Al", "N", "Al", "N", "Ga", "N", "Ga", "N", "Ga", "N", "Ga", "N", "Al", "N", "Al", "N", "Al", "N", "Al", "N", "Ga", "N", "Ga", "N", "Ga", "N", "Ga", "N", "Al", "N", "Al", "N", "Al", "N", "Al", "N", "Ga", "N", "Ga", "N", "Ga", "N", "Ga", "N", "Al", "Al", "Al", "Al", "N", "N", "N", "N", "Ga", "N", "N", "Ga", "N", "Ga", "N", "Ga", "Al", "Al", "N", "Al", "Al", "N", "N", "N", "N", "N", "N", "Ga", "Ga", "Ga", "N", "Ga", "Si", "Si", "Si", "Si", "Si", "Si", "Ir", "Ir", "Ir", "Ir", "Ir", "Ir", "Si", "Si", "Si", "Si", "Si", "Si", "Ir", "Ir", "Ir", "Ir", "Ir", "Ir", "Si", "Si", "Si", "Si", "Si", "Si", "Ir", "Ir", "Ir", "Ir", "Ir", "Ir", "Si", "Si", "Si", "Si", "Si", "Si", "Ir", "Ir", "Ir", "Ir", "Ir", "Ir", "Si", "Si", "Si"], "cartesian_positions_angstrom": [[3.795, 7.315, -15.778], [3.787, 4.069, -15.775], [4.106, 0.636, -15.602], [5.252, 5.68, -14.757], [1.626, 3.831, -14.712], [1.576, 7.491, -14.669], [5.305, 2.621, -14.661], [5.223, 8.74, -14.522], [2.377, 0.346, -13.942], [6.284, 0.626, -13.825], [2.898, 5.638, -13.79], [3.181, 8.425, -13.251], [3.152, 2.566, -13.353], [0.055, 3.885, -13.031], [0.032, 7.356, -12.957], [5.987, 5.639, -12.712], [3.178, 3.14, -11.565], [3.174, 8.331, -11.457], [3.076, 0.087, -11.437], [0.026, 10.116, -11.398], [0.038, 8.169, -11.38], [3.135, 5.094, -11.35], [0.033, 3.362, -11.334], [6.22, 5.207, -10.948], [4.714, 0.563, -10.546], [4.74, 2.527, -10.54], [1.592, 2.541, -10.518], [1.647, 7.634, -10.431], [1.542, 0.578, -10.442], [4.679, 7.645, -10.43], [1.612, 5.69, -10.348], [4.591, 5.701, -10.273], [4.715, 3.186, -8.696], [4.716, 10.217, -8.652], [1.591, 3.2, -8.686], [1.59, 8.315, -8.647], [4.716, 8.328, -8.652], [1.572, 10.208, -8.615], [1.599, 5.09, -8.545], [4.669, 5.079, -8.514], [6.283, 0.582, -7.742], [3.15, 0.579, -7.74], [6.285, 5.67, -7.711], [0.005, 2.544, -7.746], [0.002, 7.645, -7.726], [3.15, 2.533, -7.733], [3.152, 7.652, -7.698], [3.131, 5.685, -7.644], [3.148, 0.015, -5.896], [3.146, 8.319, -5.906], [3.142, 5.097, -5.854], [3.147, 3.204, -5.924], [-0.002, 0.012, -5.9], [0.001, 8.31, -5.923], [0.001, 5.102, -5.881], [0.0, 3.208, -5.932], [1.573, 7.647, -4.994], [1.573, 5.681, -4.994], [1.573, 2.55, -4.994], [1.573, 0.584, -4.994], [4.718, 7.647, -4.994], [4.718, 5.681, -4.994], [4.718, 2.55, -4.994], [4.718, 0.584, -4.994], [4.718, 0.012, -3.178], [4.718, 8.314, -3.178], [4.718, 5.109, -3.178], [4.718, 3.217, -3.178], [1.573, 0.012, -3.178], [1.573, 8.314, -3.178], [1.573, 5.109, -3.178], [1.573, 3.217, -3.178], [3.145, 7.647, -2.27], [3.145, 5.681, -2.27], [3.145, 2.55, -2.27], [3.145, 0.584, -2.27], [0.0, 7.647, -2.27], [0.0, 5.681, -2.27], [0.0, 2.55, -2.27], [0.0, 0.584, -2.27], [0.0, 0.012, -0.454], [0.0, 8.314, -0.454], [0.0, 5.109, -0.454], [0.0, 3.217, -0.454], [3.145, 0.012, -0.454], [3.145, 8.314, -0.454], [3.145, 5.109, -0.454], [3.145, 3.217, -0.454], [4.718, 7.647, 0.454], [4.718, 5.681, 0.454], [4.718, 2.55, 0.454], [4.718, 0.584, 0.454], [1.573, 7.647, 0.454], [1.573, 5.681, 0.454], [1.573, 2.55, 0.454], [1.573, 0.584, 0.454], [1.573, 0.012, 2.27], [1.573, 8.314, 2.27], [1.573, 5.109, 2.27], [1.573, 3.217, 2.27], [4.718, 0.012, 2.27], [4.718, 8.314, 2.27], [4.718, 5.109, 2.27], [4.718, 3.217, 2.27], [0.0, 7.647, 3.178], [0.0, 5.681, 3.178], [0.0, 2.55, 3.178], [0.0, 0.584, 3.178], [3.145, 7.647, 3.178], [3.145, 5.681, 3.178], [3.145, 2.55, 3.178], [3.145, 0.584, 3.178], [3.145, 0.012, 4.994], [3.145, 8.314, 4.994], [3.145, 5.109, 4.994], [3.145, 3.217, 4.994], [0.0, 0.012, 4.994], [0.0, 8.314, 4.994], [0.0, 5.109, 4.994], [0.0, 3.217, 4.994], [1.575, 7.648, 5.897], [1.571, 5.683, 5.922], [1.572, 2.556, 5.891], [1.571, 0.59, 5.906], [4.717, 7.65, 5.892], [4.716, 5.686, 5.907], [4.721, 2.552, 5.886], [4.717, 0.589, 5.901], [4.715, 10.202, 7.691], [4.714, 5.109, 7.703], [1.568, 10.2, 7.698], [1.569, 5.113, 7.732], [4.73, 3.216, 7.715], [4.72, 8.314, 7.724], [1.578, 3.22, 7.726], [1.582, 8.307, 7.734], [3.158, 2.546, 8.59], [3.143, 0.579, 8.613], [6.278, 0.588, 8.614], [6.29, 7.642, 8.614], [3.155, 5.689, 8.649], [0.008, 2.552, 8.613], [6.265, 5.679, 8.652], [3.161, 7.647, 8.637], [3.125, 10.168, 10.384], [6.272, 10.184, 10.385], [3.221, 3.234, 10.402], [3.192, 5.126, 10.442], [6.207, 5.106, 10.448], [0.038, 8.308, 10.427], [0.008, 3.215, 10.461], [3.172, 8.292, 10.494], [1.552, 0.678, 11.213], [1.542, 5.566, 11.282], [4.674, 0.507, 11.331], [1.654, 2.716, 11.347], [4.737, 2.548, 11.373], [1.588, 7.644, 11.398], [4.68, 5.748, 11.48], [4.792, 7.787, 11.497], [1.494, 4.867, 12.89], [1.546, 0.779, 12.933], [4.641, 10.195, 13.057], [4.674, 5.94, 13.357], [4.813, 2.803, 13.673], [1.443, 7.816, 13.744], [5.361, 8.208, 13.984], [2.408, 2.766, 14.302], [6.189, 4.494, 14.518], [2.635, 9.785, 14.482], [6.216, 0.995, 14.518], [2.483, 5.837, 14.648], [4.022, 4.354, 15.59], [3.644, 7.76, 15.577], [3.991, 1.166, 15.614], [0.787, 9.576, 16.24], [0.823, 2.739, 16.243], [0.723, 6.086, 16.323], [5.699, 1.079, 17.262], [5.676, 4.353, 17.301], [5.692, 7.873, 17.012], [3.079, 9.543, 17.214], [3.086, 2.765, 17.202], [3.07, 6.069, 17.356], [1.676, 1.038, 18.238], [1.632, 4.421, 18.274], [1.678, 7.822, 18.173], [4.812, 9.508, 18.923], [4.818, 2.735, 19.016], [4.813, 6.116, 18.993], [6.196, 1.002, 19.933], [6.218, 4.444, 20.008], [6.2, 7.821, 19.847], [2.519, 9.489, 19.91], [2.529, 2.753, 19.933], [2.545, 6.104, 20.089], [3.904, 1.01, 20.889], [3.936, 4.438, 20.992], [3.934, 7.808, 20.921], [0.779, 9.496, 21.625], [0.764, 2.734, 21.665], [0.805, 6.108, 21.754], [5.666, 1.004, 22.599], [5.655, 4.448, 22.73], [5.668, 7.81, 22.616], [3.068, 9.515, 22.594], [3.052, 2.714, 22.627], [3.05, 6.08, 22.927], [1.671, 0.999, 23.579], [1.644, 4.379, 23.682], [1.666, 7.831, 23.593]]}, "structure_relaxed_in_r2scan": {"lattice_angstrom": [[6.291, 0.0, 0.0], [0.0, 10.195, 0.0], [1.013, -4.621, 40.079]], "species": ["Si", "Si", "Si", "Ir", "Ir", "Ir", "Ir", "Ir", "Ir", "Si", "Si", "Si", "Si", "Si", "Si", "N", "N", "N", "Al", "Al", "N", "Al", "N", "Al", "N", "Ga", "Ga", "Ga", "N", "Ga", "N", "N", "N", "Al", "N", "N", "N", "Al", "Al", "Al", "N", "N", "N", "Ga", "Ga", "Ga", "Ga", "N", "Al", "N", "Al", "N", "Al", "N", "Al", "N", "Ga", "N", "Ga", "N", "Ga", "N", "Ga", "N", "Al", "N", "Al", "N", "Al", "N", "Al", "N", "Ga", "N", "Ga", "N", "Ga", "N", "Ga", "N", "Al", "N", "Al", "N", "Al", "N", "Al", "N", "Ga", "N", "Ga", "N", "Ga", "N", "Ga", "N", "Al", "N", "Al", "N", "Al", "N", "Al", "N", "Ga", "N", "Ga", "N", "Ga", "N", "Ga", "N", "Al", "N", "Al", "N", "Al", "N", "Al", "N", "Ga", "N", "Ga", "N", "Ga", "N", "Ga", "N", "Al", "Al", "Al", "Al", "N", "N", "N", "N", "Ga", "N", "N", "Ga", "N", "Ga", "N", "Ga", "Al", "Al", "N", "Al", "Al", "N", "N", "N", "N", "N", "N", "Ga", "Ga", "Ga", "N", "Ga", "Si", "Si", "Si", "Si", "Si", "Si", "Ir", "Ir", "Ir", "Ir", "Ir", "Ir", "Si", "Si", "Si", "Si", "Si", "Si", "Ir", "Ir", "Ir", "Ir", "Ir", "Ir", "Si", "Si", "Si", "Si", "Si", "Si", "Ir", "Ir", "Ir", "Ir", "Ir", "Ir", "Si", "Si", "Si", "Si", "Si", "Si", "Ir", "Ir", "Ir", "Ir", "Ir", "Ir", "Si", "Si", "Si"], "cartesian_positions_angstrom": [[3.775, 7.252, -15.774], [3.751, 4.017, -15.761], [3.996, 0.554, -15.547], [5.234, 5.618, -14.739], [1.608, 3.776, -14.68], [1.595, 7.457, -14.651], [5.247, 2.56, -14.596], [5.233, 8.695, -14.524], [2.182, 0.454, -13.873], [6.143, 0.56, -13.898], [2.848, 5.617, -13.8], [3.151, 8.546, -13.319], [3.133, 2.562, -13.329], [0.044, 3.874, -13.022], [0.045, 7.338, -12.965], [5.967, 5.632, -12.689], [3.162, 3.145, -11.525], [3.166, 8.373, -11.474], [3.056, 0.112, -11.434], [0.05, 10.112, -11.429], [0.045, 8.171, -11.368], [3.141, 5.103, -11.377], [0.03, 3.374, -11.303], [6.219, 5.224, -10.942], [4.731, 0.576, -10.553], [4.738, 2.54, -10.553], [1.585, 2.554, -10.511], [1.664, 7.642, -10.454], [1.531, 0.593, -10.411], [4.669, 7.666, -10.469], [1.62, 5.704, -10.336], [4.583, 5.727, -10.259], [4.714, 3.19, -8.684], [4.718, 10.224, -8.676], [1.589, 3.208, -8.663], [1.593, 8.32, -8.642], [4.715, 8.335, -8.657], [1.57, 10.213, -8.617], [1.602, 5.102, -8.555], [4.665, 5.089, -8.525], [6.28, 0.586, -7.73], [3.154, 0.584, -7.731], [6.283, 5.676, -7.701], [0.003, 2.547, -7.75], [0.001, 7.648, -7.746], [3.15, 2.537, -7.738], [3.156, 7.658, -7.71], [3.131, 5.693, -7.633], [3.15, 0.014, -5.905], [3.147, 8.318, -5.901], [3.142, 5.098, -5.861], [3.147, 3.204, -5.913], [-0.005, 0.01, -5.909], [0.0, 8.307, -5.922], [0.001, 5.104, -5.89], [0.0, 3.208, -5.922], [1.573, 7.647, -4.994], [1.573, 5.681, -4.994], [1.573, 2.55, -4.994], [1.573, 0.584, -4.994], [4.718, 7.647, -4.994], [4.718, 5.681, -4.994], [4.718, 2.55, -4.994], [4.718, 0.584, -4.994], [4.718, 0.012, -3.178], [4.718, 8.314, -3.178], [4.718, 5.109, -3.178], [4.718, 3.217, -3.178], [1.573, 0.012, -3.178], [1.573, 8.314, -3.178], [1.573, 5.109, -3.178], [1.573, 3.217, -3.178], [3.145, 7.647, -2.27], [3.145, 5.681, -2.27], [3.145, 2.55, -2.27], [3.145, 0.584, -2.27], [0.0, 7.647, -2.27], [0.0, 5.681, -2.27], [0.0, 2.55, -2.27], [0.0, 0.584, -2.27], [0.0, 0.012, -0.454], [0.0, 8.314, -0.454], [0.0, 5.109, -0.454], [0.0, 3.217, -0.454], [3.145, 0.012, -0.454], [3.145, 8.314, -0.454], [3.145, 5.109, -0.454], [3.145, 3.217, -0.454], [4.718, 7.647, 0.454], [4.718, 5.681, 0.454], [4.718, 2.55, 0.454], [4.718, 0.584, 0.454], [1.573, 7.647, 0.454], [1.573, 5.681, 0.454], [1.573, 2.55, 0.454], [1.573, 0.584, 0.454], [1.573, 0.012, 2.27], [1.573, 8.314, 2.27], [1.573, 5.109, 2.27], [1.573, 3.217, 2.27], [4.718, 0.012, 2.27], [4.718, 8.314, 2.27], [4.718, 5.109, 2.27], [4.718, 3.217, 2.27], [0.0, 7.647, 3.178], [0.0, 5.681, 3.178], [0.0, 2.55, 3.178], [0.0, 0.584, 3.178], [3.145, 7.647, 3.178], [3.145, 5.681, 3.178], [3.145, 2.55, 3.178], [3.145, 0.584, 3.178], [3.145, 0.012, 4.994], [3.145, 8.314, 4.994], [3.145, 5.109, 4.994], [3.145, 3.217, 4.994], [0.0, 0.012, 4.994], [0.0, 8.314, 4.994], [0.0, 5.109, 4.994], [0.0, 3.217, 4.994], [1.576, 7.647, 5.908], [1.571, 5.684, 5.912], [1.572, 2.556, 5.904], [1.571, 0.591, 5.896], [4.717, 7.649, 5.903], [4.717, 5.687, 5.897], [4.721, 2.552, 5.9], [4.717, 0.591, 5.891], [4.714, 10.206, 7.7], [4.712, 5.113, 7.712], [1.566, 10.204, 7.706], [1.567, 5.116, 7.741], [4.729, 3.219, 7.709], [4.722, 8.316, 7.712], [1.576, 3.221, 7.718], [1.585, 8.31, 7.722], [3.155, 2.552, 8.609], [3.142, 0.587, 8.604], [6.278, 0.597, 8.605], [6.294, 7.649, 8.627], [3.153, 5.698, 8.636], [0.007, 2.558, 8.635], [6.265, 5.686, 8.642], [3.163, 7.656, 8.652], [3.124, 10.184, 10.399], [6.269, 10.2, 10.4], [3.214, 3.248, 10.392], [3.188, 5.138, 10.453], [6.204, 5.118, 10.463], [0.052, 8.325, 10.413], [0.004, 3.227, 10.455], [3.18, 8.309, 10.476], [1.549, 0.7, 11.21], [1.541, 5.583, 11.277], [4.674, 0.527, 11.324], [1.654, 2.739, 11.376], [4.727, 2.567, 11.394], [1.601, 7.662, 11.423], [4.681, 5.772, 11.46], [4.808, 7.793, 11.491], [1.481, 4.868, 12.895], [1.536, 0.784, 12.942], [4.642, 10.177, 13.056], [4.679, 5.961, 13.362], [4.805, 2.813, 13.691], [1.445, 7.851, 13.75], [5.38, 8.196, 13.956], [2.431, 2.786, 14.29], [6.167, 4.512, 14.529], [2.635, 9.803, 14.497], [6.187, 1.012, 14.515], [2.468, 5.879, 14.646], [4.016, 4.394, 15.598], [3.684, 7.791, 15.584], [3.986, 1.164, 15.644], [0.793, 9.608, 16.259], [0.856, 2.764, 16.246], [0.731, 6.102, 16.352], [5.706, 1.132, 17.271], [5.669, 4.347, 17.315], [5.692, 7.9, 17.043], [3.092, 9.558, 17.252], [3.092, 2.792, 17.219], [3.068, 6.073, 17.373], [1.672, 1.058, 18.249], [1.612, 4.433, 18.292], [1.657, 7.838, 18.186], [4.808, 9.518, 18.975], [4.803, 2.762, 19.059], [4.783, 6.123, 19.035], [6.21, 1.023, 19.954], [6.235, 4.487, 20.045], [6.219, 7.809, 19.89], [2.505, 9.463, 19.943], [2.513, 2.789, 19.963], [2.546, 6.14, 20.136], [3.897, 1.018, 20.894], [3.951, 4.449, 21.014], [3.973, 7.838, 20.952], [0.795, 9.508, 21.666], [0.766, 2.746, 21.708], [0.808, 6.129, 21.8], [5.63, 1.006, 22.628], [5.646, 4.461, 22.771], [5.664, 7.836, 22.678], [3.066, 9.535, 22.646], [3.05, 2.711, 22.671], [3.044, 6.093, 22.982], [1.621, 1.009, 23.568], [1.642, 4.368, 23.679], [1.66, 7.864, 23.629]]}}], "notes_on_the_results": {"notes": ["the search could add or remove atoms at the chemical potentials given, as if from a reservoir, and the interface energy includes what that gained; had the two crystals been their only source, with pure elements left over or the alloy's proportions shifted, the same cells would give 2.42 J/m², or less if those elements reacted in turn", "the learned potential has this contact's own cell up to 5% from r²SCAN's, so its choice of cells, and the strain energy that the interface energy rests on, are less sure"]}, "run_times": ["structure search with the learned potential PET-MAD, 2 runs (211 to 216 atoms): 752 to 819 s each on 16 vCPUs (AMD EPYC).", "r²SCAN relaxation in our DFT code (211 atoms): 463 s on 16 vCPUs (AMD EPYC).", "r²SCAN single point in our DFT code (211 atoms): 1,426 s on 16 vCPUs (AMD EPYC)."]}